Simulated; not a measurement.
{"material": "amorphous SiO₂/largely crystalline HfO₂ with an oxide layer of 50% Sc and 50% Te", "family": "dipole layers between amorphous silica and largely crystalline hafnia", "design": {"dopant": "Sc", "codopant": "Te", "share": 50}, "added_cations_1e14_per_cm2": {"Sc": 3.63, "Te": 3.63}, "method": "Learned potentials made this structure. NEP89 quenched the two films, and PET-MAD relaxed them, and then, with every mass set to 25 u, melted the middle of the stack at 5000 K, held it at 3200 K for 4.5 ps, cooled it to 1400 K in 9 ps and then to 100 K, and relaxed it. r²SCAN at 500 eV (PAW, Γ point, dipole correction) then relaxed it for up to 12 steps, towards 0.12 eV/Å. Atoms tagged 0 stayed where the potentials put them, and those tagged 2 moved as one body. The undoped stacks' and crystalline oxides' values were calculated beforehand in the DFT code, with the same PAW files. A threshold shift is the vacuum step of a blank, which is the same stack with a layer of HfO₂, less this stack's.", "check_against_measurements": "This method missed its check: for six elements, differences between mean shifts were 0.32 V off, where 0.25 was allowed and predicting no change gives 0.44. That supports a large change's direction, and not its size. The other quantities are unchecked. Measured with Sc alone, in other stacks: −0.05 V for a whole film of its oxide, with fixed charge taken out (Adachi et al., ECS Transactions 11(4), 157, 2007). No measured shift was compared for Te.", "limits": "There is no silicon channel, gate metal or fixed charge, and the layer was put at the interface by hand. The potentials have no explicit long-range electrostatics. PET-MAD's energies favour large dipoles more than r²SCAN's do, so it probably exaggerates differences between layers. The slab's free faces can set its gap. The melt's height is fixed by an assumed volume for each oxide, which the added thickness mostly repeats.", "note": "This is one small glass. Its step scatters from glass to glass by 0.6 to 1.2 V, depending on the layer, so only the mean of many is a prediction. A state's shares are as the DFT code divides it among the atoms, and another division would give other shares.", "zero_of_the_shifts": "The blank only adds HfO₂ to HfO₂, which should shift nothing, yet its vacuum step lies 0.26 ± 0.05 V from that of the stack with no layer, for an unknown cause. So the zero of these shifts is unsure by about that much, and those from the blank were mostly more negative than the measured ones.", "threshold_shift_of_all_cells_V": {"mean": -0.511, "standard_error": 0.065, "cells": 126, "mean_from_the_stack_with_no_layer": -0.248}, "r2SCAN": {"vacuum_step_hafnia_less_silica_eV": -0.444, "slab_gap_eV": 3.138, "highest_filled_state_shares": {"Si": 0.0, "O": 0.74, "Hf": 0.02, "Te": 0.21, "Sc": 0.02}, "lowest_empty_state_shares": {"Si": 0.0, "O": 0.41, "Hf": 0.06, "Te": 0.52, "Sc": 0.0}, "threshold_shift_V": -0.408, "largest_force_left_eV_per_angstrom": 0.095, "dopants": {"Sc": {"effective_coordination_number": 4.35, "oxygen_bond_angstrom": 2.05, "share_of_its_oxygens_on_Si": 0.21, "share_of_its_oxygens_on_Hf": 0.57}, "Te": {"effective_coordination_number": 3.23, "oxygen_bond_angstrom": 1.918, "share_of_its_oxygens_on_Si": 0.0, "share_of_its_oxygens_on_Hf": 0.67}}, "Si_O_Si_bridges": 46, "oxygens_on_one_Si": 4, "O_O_bonds": 0}, "structure_from_the_learned_potentials": {"cell_angstrom": [10.5, 10.5, 30.0], "elements": "Si O Si O O O O O O Si O O O O Si Si O Si O Si O O O O Si O Si Si O O Si O O Si Si Si O O O Si O Si O O O Si Si Si Si O O O O O O O O O O O Si Si O O Si O O Si O O O O O O O Hf Hf O O Hf O O O Hf O O Hf O Hf O O Hf O Hf O O Hf Hf O O Hf O O Hf O O O O Hf Hf Hf O O O O O Hf O Hf O O O O O O O O Hf Hf O O O Hf Hf Hf O O O O O O Hf Hf O O O Te O O Sc Sc Te O Sc O O O O Te Te O O O Sc O O", "tags": "0001010000110101000111100111100111110110010100100001100100011101111000111121211111212121212121111122121121212222111221222221121112212212122212221111111111111111111111", "positions_angstrom": [[9.522, 5.212, 6.708], [1.116, 10.161, 7.918], [8.882, 2.516, 6.701], [1.401, 9.785, 12.013], [2.77, 6.05, 5.875], [8.101, 3.127, 12.429], [8.828, 3.955, 5.924], [6.67, 3.954, 9.274], [2.35, 8.626, 5.993], [1.227, 9.735, 6.329], [0.222, 7.645, 13.152], [2.669, 3.314, 14.471], [7.623, 1.512, 6.434], [4.598, 8.21, 10.429], [9.323, 7.994, 6.648], [3.391, 4.408, 9.44], [2.025, 3.406, 5.613], [4.542, 7.228, 9.158], [2.175, 1.933, 7.664], [2.632, 0.233, 11.486], [8.292, 0.688, 11.128], [0.784, 1.916, 9.785], [2.362, 1.8, 11.871], [5.944, 7.46, 8.34], [6.15, 8.318, 6.96], [3.954, 10.017, 12.148], [9.468, 6.744, 13.721], [10.025, 8.32, 9.672], [2.743, 0.238, 9.852], [8.635, 5.38, 8.075], [1.447, 2.0, 6.206], [8.461, 8.514, 10.246], [6.144, 2.015, 11.183], [6.531, 7.46, 14.106], [9.321, 4.094, 11.927], [1.373, 2.798, 11.013], [1.71, 0.561, 5.486], [4.278, 3.104, 9.752], [6.059, 8.116, 15.499], [3.375, 7.465, 6.444], [9.518, 6.581, 5.865], [7.414, 1.623, 12.13], [7.717, 8.217, 6.54], [4.234, 5.751, 9.801], [3.365, 7.484, 8.069], [2.111, 4.739, 6.589], [1.256, 8.16, 12.028], [8.258, 4.146, 9.051], [6.875, 0.624, 7.6], [3.033, 4.495, 7.885], [9.944, 7.774, 8.154], [7.246, 1.044, 13.592], [0.243, 3.339, 12.043], [5.924, 9.937, 7.052], [8.842, 2.826, 8.299], [10.243, 9.956, 9.838], [4.935, 7.755, 5.988], [0.576, 4.932, 7.088], [10.242, 9.147, 5.959], [0.654, 7.61, 10.593], [8.629, 10.153, 9.958], [5.803, 2.64, 9.731], [5.98, 1.523, 8.592], [5.445, 7.823, 12.92], [4.243, 8.404, 11.991], [9.075, 4.42, 10.385], [8.114, 7.712, 13.67], [1.67, 0.915, 8.816], [10.326, 1.927, 6.329], [8.086, 10.448, 8.445], [2.111, 4.141, 10.424], [2.801, 7.632, 12.283], [8.821, 3.125, 15.248], [3.08, 6.358, 18.975], [1.404, 4.691, 24.51], [1.358, 0.022, 19.046], [8.41, 6.136, 22.98], [6.648, 9.28, 18.858], [8.574, 0.058, 16.779], [10.156, 7.745, 20.344], [9.177, 5.462, 12.739], [1.38, 1.158, 20.844], [6.653, 2.3, 22.504], [10.135, 2.515, 20.347], [1.398, 2.247, 24.447], [6.576, 6.578, 18.835], [3.153, 3.543, 24.086], [1.379, 6.406, 20.853], [6.654, 3.55, 24.09], [8.512, 8.942, 20.51], [4.908, 9.941, 24.506], [3.155, 2.512, 20.389], [10.151, 7.543, 22.489], [3.167, 7.758, 20.379], [3.131, 1.052, 18.986], [4.848, 8.968, 20.578], [6.638, 6.546, 16.758], [5.033, 10.483, 19.114], [6.658, 10.27, 22.693], [8.41, 9.948, 24.504], [6.658, 2.582, 20.408], [3.158, 5.014, 22.694], [8.387, 1.187, 20.828], [6.686, 7.926, 20.378], [10.154, 10.269, 22.683], [10.16, 9.107, 18.446], [3.152, 2.293, 22.499], [8.484, 3.687, 20.61], [4.908, 0.884, 22.984], [10.157, 8.796, 24.072], [1.405, 0.881, 22.972], [10.146, 2.297, 22.493], [6.618, 4.066, 19.01], [3.587, 5.636, 14.931], [8.388, 6.423, 20.787], [8.406, 2.255, 24.456], [4.908, 6.132, 22.983], [1.364, 3.667, 20.483], [3.159, 8.795, 24.077], [6.668, 7.548, 22.498], [3.161, 7.541, 22.494], [3.159, 10.266, 22.686], [4.902, 4.693, 24.514], [8.248, 7.804, 17.008], [3.449, 8.942, 18.51], [1.407, 7.5, 24.442], [4.846, 3.661, 20.716], [1.406, 5.116, 19.069], [8.412, 5.109, 19.15], [8.417, 7.504, 24.455], [6.656, 5.02, 22.701], [10.069, 3.908, 18.541], [8.405, 0.888, 22.978], [1.406, 6.127, 22.976], [4.869, 5.124, 19.266], [4.9, 2.25, 24.46], [10.195, 1.13, 18.887], [4.912, 7.5, 24.453], [8.407, 4.698, 24.511], [10.156, 5.014, 22.69], [8.098, 5.178, 17.064], [6.662, 8.798, 24.082], [10.153, 3.544, 24.082], [1.408, 9.941, 24.497], [4.706, 0.074, 16.937], [9.871, 6.132, 15.135], [3.444, 4.581, 13.303], [4.914, 6.438, 20.85], [10.209, 6.378, 18.872], [9.814, 4.483, 16.304], [6.921, 3.94, 14.284], [3.372, 9.326, 16.623], [6.639, 5.898, 14.663], [7.615, 1.517, 15.552], [6.64, 1.3, 18.843], [6.202, 2.81, 15.589], [4.945, 1.166, 20.831], [3.235, 3.87, 18.78], [3.38, 4.214, 16.343], [9.604, 8.967, 16.612], [5.211, 4.05, 13.106], [1.732, 10.227, 16.942], [1.617, 4.834, 16.879], [8.304, 0.006, 19.129], [1.416, 8.932, 20.311], [4.877, 5.466, 17.149]]}, "structure_after_r2SCAN": {"cell_angstrom": [10.5, 10.5, 30.0], "elements": "Si O Si O O O O O O Si O O O O Si Si O Si O Si O O O O Si O Si Si O O Si O O Si Si Si O O O Si O Si O O O Si Si Si Si O O O O O O O O O O O Si Si O O Si O O Si O O O O O O O Hf Hf O O Hf O O O Hf O O Hf O Hf O O Hf O Hf O O Hf Hf O O Hf O O Hf O O O O Hf Hf Hf O O O O O Hf O Hf O O O O O O O O Hf Hf O O O Hf Hf Hf O O O O O O Hf Hf O O O Te O O Sc Sc Te O Sc O O O O Te Te O O O Sc O O", "tags": "0001010000110101000111100111100111110110010100100001100100011101111000111121211111212121212121111122121121212222111221222221121112212212122212221111111111111111111111", "positions_angstrom": [[9.522, 5.212, 6.708], [1.116, 10.161, 7.918], [8.882, 2.516, 6.701], [1.407, 9.84, 12.004], [2.77, 6.05, 5.875], [8.088, 3.149, 12.396], [8.828, 3.955, 5.924], [6.67, 3.954, 9.274], [2.35, 8.626, 5.993], [1.227, 9.735, 6.329], [0.271, 7.657, 13.098], [2.661, 3.569, 14.46], [7.623, 1.512, 6.434], [4.57, 8.287, 10.358], [9.323, 7.994, 6.648], [3.389, 4.421, 9.44], [2.025, 3.406, 5.613], [4.542, 7.228, 9.158], [2.175, 1.933, 7.664], [2.637, 0.288, 11.476], [8.177, 0.644, 11.196], [0.785, 1.927, 9.778], [2.363, 1.846, 11.863], [5.944, 7.46, 8.34], [6.15, 8.318, 6.96], [3.971, 10.094, 12.114], [9.469, 6.818, 13.64], [10.015, 8.362, 9.659], [2.751, 0.26, 9.844], [8.635, 5.38, 8.075], [1.447, 2.0, 6.206], [8.453, 8.516, 10.238], [6.093, 2.066, 11.187], [6.588, 7.651, 13.961], [9.311, 4.11, 11.917], [1.364, 2.824, 11.002], [1.71, 0.561, 5.486], [4.259, 3.104, 9.707], [6.183, 8.46, 15.289], [3.375, 7.465, 6.444], [9.518, 6.581, 5.865], [7.33, 1.67, 12.169], [7.717, 8.217, 6.54], [4.233, 5.763, 9.81], [3.365, 7.484, 8.069], [2.111, 4.739, 6.589], [1.28, 8.215, 11.984], [8.258, 4.146, 9.051], [6.875, 0.624, 7.6], [3.033, 4.495, 7.885], [9.944, 7.774, 8.154], [7.039, 1.228, 13.661], [0.233, 3.354, 12.033], [5.924, 9.937, 7.052], [8.842, 2.826, 8.299], [10.203, 10.005, 9.846], [4.935, 7.755, 5.988], [0.576, 4.932, 7.088], [10.242, 9.147, 5.959], [0.681, 7.674, 10.546], [8.582, 10.163, 9.989], [5.785, 2.652, 9.72], [5.98, 1.523, 8.592], [5.491, 7.929, 12.782], [4.253, 8.491, 11.924], [9.089, 4.432, 10.37], [8.157, 7.812, 13.473], [1.67, 0.915, 8.816], [10.326, 1.927, 6.329], [8.086, 10.448, 8.445], [2.099, 4.164, 10.41], [2.828, 7.706, 12.224], [8.436, 3.363, 15.297], [3.017, 6.954, 18.875], [1.324, 5.311, 24.415], [1.307, 0.596, 18.931], [8.329, 6.756, 22.885], [6.559, 9.865, 18.77], [8.395, 0.481, 16.764], [10.097, 8.326, 20.252], [9.18, 5.49, 12.71], [1.308, 1.754, 20.727], [6.572, 2.92, 22.409], [10.064, 3.078, 20.24], [1.317, 2.867, 24.352], [6.461, 7.153, 18.717], [3.073, 4.163, 23.991], [1.322, 7.012, 20.753], [6.574, 4.17, 23.996], [8.461, 9.524, 20.364], [4.827, 10.561, 24.412], [3.081, 3.105, 20.304], [10.071, 8.163, 22.394], [3.074, 8.354, 20.288], [3.069, 1.656, 18.88], [4.741, 9.573, 20.453], [6.582, 6.962, 16.66], [4.951, 11.078, 19.019], [6.577, 10.89, 22.598], [8.33, 10.568, 24.41], [6.584, 3.164, 20.319], [3.077, 5.634, 22.6], [8.294, 1.782, 20.722], [6.603, 8.507, 20.269], [10.074, 10.889, 22.588], [10.194, 9.612, 18.288], [3.072, 2.913, 22.404], [8.431, 4.277, 20.537], [4.827, 1.504, 22.89], [10.077, 9.416, 23.978], [1.325, 1.501, 22.877], [10.066, 2.917, 22.398], [6.541, 4.655, 18.969], [3.57, 5.935, 14.822], [8.285, 7.029, 20.689], [8.325, 2.875, 24.361], [4.827, 6.752, 22.888], [1.276, 4.263, 20.362], [3.078, 9.415, 23.982], [6.587, 8.168, 22.403], [3.08, 8.161, 22.399], [3.079, 10.886, 22.591], [4.821, 5.313, 24.42], [8.229, 8.214, 17.012], [3.27, 9.582, 18.376], [1.326, 8.12, 24.347], [4.77, 4.266, 20.672], [1.351, 5.696, 18.946], [8.351, 5.68, 19.095], [8.337, 8.124, 24.36], [6.576, 5.64, 22.606], [9.972, 4.419, 18.432], [8.325, 1.508, 22.883], [1.326, 6.747, 22.881], [4.799, 5.708, 19.22], [4.82, 2.87, 24.365], [10.115, 1.664, 18.786], [4.832, 8.12, 24.358], [8.326, 5.318, 24.416], [10.076, 5.634, 22.596], [7.989, 5.601, 17.028], [6.582, 9.418, 23.988], [10.072, 4.164, 23.987], [1.328, 10.561, 24.402], [4.708, 0.613, 16.813], [9.792, 6.274, 15.089], [3.31, 4.838, 13.258], [4.844, 7.06, 20.76], [10.14, 6.91, 18.817], [9.575, 4.684, 16.29], [6.728, 4.178, 14.147], [3.274, 9.974, 16.5], [6.604, 6.138, 14.608], [7.134, 1.817, 15.656], [6.558, 1.895, 18.706], [5.81, 3.2, 15.456], [4.882, 1.769, 20.723], [3.194, 4.446, 18.725], [3.373, 4.619, 16.337], [9.473, 9.451, 16.532], [5.07, 4.363, 12.903], [1.688, 10.932, 16.776], [1.632, 5.296, 16.822], [8.218, 0.584, 19.032], [1.338, 9.538, 20.235], [4.793, 5.928, 17.065]]}, "run_times": ["melt and quench of 2 cells with the learned potential PET-MAD, 64 runs (166 atoms): 2,055 to 4,814 s each on 4 vCPUs (AMD EPYC, Intel Xeon).", "r²SCAN relaxation, 128 runs (166 atoms): 116 to 928 s each on 16 vCPUs (AMD EPYC, Intel Xeon).", "HSE06 single point, 4 runs (166 atoms): 445 to 542 s each on 16 vCPUs (AMD EPYC)."]}